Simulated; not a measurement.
{"formula": "Ag2CdSiSe4", "space_group": "I-42m", "property": "relaxed structure and formation energy", "method": {"name": "r²SCAN+rVV10", "program": "dft", "known_error": "On compounds with a large volume per atom in our tests, it missed measured formation enthalpies by 0.06 eV per atom and volumes by 1.7% on average. Its competing phases and elements may have used any of our builds. Put on one zero, their energies agreed within 0.13 meV per atom in nine of ten, but about one magnetic run in fifty ended in another state."}, "notes": ["A learned potential took the relaxation's first steps, and DFT finished it. No distortion of lower symmetry was looked for, except any that an order of spins or orbitals brings, so the crystal may be unstable against one.", "The hull is built from a list of measured and predicted phases of these elements, in the same method. Most of those were relaxed by a learned potential and then loosely by DFT, which in a few left the potential's cell as it was.", "In our tests the cohesive energies of 22 transition metals missed by 0.4 eV per atom on average, and a compound carries its elements' errors in proportion.", "The formation energy is relative to fcc Ag, hcp Cd, diamond Si and trigonal Se.", "r²SCAN+rVV10 puts Cu's and Ag's filled d levels too high, so such a compound's gap is typically 0.6 to 1.1 eV too narrow, and can close."], "structure": {"cell": {"a": 5.805, "c": 12.01}, "sites": [["Ag", "4d", 0, 0.5, 0.25], ["Cd", "2a", 0, 0, 0], ["Si", "2b", 0, 0, 0.5], ["Se", "8i", 0.2217, 0.2217, 0.3846]], "relaxed_in": "r²SCAN+rVV10", "before_relaxation": {"source": "a calculated one, made by putting other elements into a structure from the Materials Project or the Crystallography Open Database and relaxing it with the learned potential PET-OMat", "space_group": "I-42m", "cell": {"a": 5.954, "c": 11.975}, "sites": [["Ag", "4d", 0, 0.5, 0.25], ["Cd", "2a", 0, 0, 0], ["Si", "2b", 0, 0, 0.5], ["Se", "8i", 0.2206, 0.2206, 0.3838]]}}, "values": {"formation_energy_eV_per_atom": -0.407, "energy_above_hull_meV_per_atom": 30, "cohesive_energy_eV_per_atom": 3.32, "band_gap_eV": 0.78, "gap_is_direct": false, "least_direct_gap_eV": 0.85, "density_g_per_cm3": 5.52, "volume_Å3_per_atom": 25.29, "magnetic_order": "none", "dimensions_of_bonding": 3, "is_polar": false, "nearest_neighbours_Å": {"Si–Se": 2.29, "Ag–Se": 2.62, "Cd–Se": 2.67}, "neighbours": {"Ag": "4 Se at 2.62 Å [AgSe₄ tetrahedron, angles 104 to 112°]", "Cd": "4 Se at 2.67 Å [CdSe₄ tetrahedron, angles 106 to 118°]", "Si": "4 Se at 2.29 Å [SiSe₄ tetrahedron, angles 105 to 112°]", "Se": "1 Si at 2.29 Å, 2 Ag at 2.62 Å and 1 Cd at 2.67 Å"}, "lowest_mixture_of_other_formulas": [{"formula": "Ag8SiSe6", "space_group": "Pmn2_1", "share_of_atoms": 0.469, "formation_energy_eV_per_atom": -0.23, "structure_is_from": "Alexandria"}, {"formula": "Cd4SiSe6", "space_group": "Cc", "share_of_atoms": 0.344, "formation_energy_eV_per_atom": -0.682, "structure_is_from": "the Materials Project"}, {"formula": "SiSe2", "space_group": "P2_1/c", "share_of_atoms": 0.188, "formation_energy_eV_per_atom": -0.504, "structure_is_by_analogy": true}], "energy_above_that_mixture_meV_per_atom": 30}, "notes_on_the_results": {"notes": ["Through its 4 Se, Ag shares corners with 4 Ag (Ag–Se–Ag 103°), 4 Cd and 4 Si. Through its 4 Se, Cd shares corners with 8 Ag and 4 Si. Through its 4 Se, Si shares corners with 8 Ag and 4 Cd.", "Another structure of this formula, one from our own calculations in space group I-4, lies 12 meV per atom below the crystal. That structure has a formation energy of −0.419 eV per atom and 25.3 Å³ per atom, and is listed with 8 atoms in its primitive cell. On its own mesh of k-points, that structure's gap is 1.1 eV in r²SCAN+rVV10.", "The SiSe₂ in the mixture lies 15 meV per atom below a measured form, which is in space group Ibam (COD 2107125).", "No moments survive from a start with parallel spins.", "The band gap is indirect, from the zone-boundary point k = (0.5, 0.5, 0) to Γ. The least direct gap lies at Γ. Here k is in the reciprocal axes of the conventional cell."]}, "run_times": {"relaxation_and_ground_state": ["The learned potential PET-MAD, first guess at the structure, which DFT may not use (8 atoms): 8 s on 4 vCPUs (Intel Xeon).", "r²SCAN+rVV10 single point, 2 runs (8 atoms): 10 s (200 k-points) and 14 s (75 k-points, spin-polarised) on 4 vCPUs (Intel Xeon).", "r²SCAN+rVV10 single point (8 atoms, 256 k-points): 8 s on 16 vCPUs (Intel Xeon).", "r²SCAN+rVV10 relaxation (8 atoms, 5×5×5 k-mesh, 5 steps): 10 s on 4 vCPUs (AMD EPYC 9R45).", "r²SCAN+rVV10 single point with band energies, 2 runs (8 atoms, 147 k-points): 14 s (bands at 7 k-points) and 26 s (bands at 71 k-points) on 4 vCPUs (Intel Xeon 6975P-C).", "Together these used 7.6 vCPU-minutes."]}}